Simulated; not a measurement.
{"formula": "Sr2CuAu", "space_group": "P2_1/m", "property": "Bader charges", "method": {"name": "r²SCAN, with Bader's analysis of the density", "program": "our DFT code", "known_error": "In our tests on over 100 crystals, our DFT code's and VASP's mean charges of an element differed by 0.01 e in the median, and by about 0.3 e at most, in perchlorates, where our DFT code's match a calculation with all the electrons."}, "notes": ["A Bader charge is not an oxidation state: in a salt it's usually smaller, and in an alloy it also counts how the atoms share the space.", "Our own script averages the atoms' charges, and gives any maximum of the density on a bond between two like atoms of a non-metal or metalloid to those atoms.", "Electrons between the atoms, as in an electride, count as an atom's unless the density has a maximum there.", "The values leave out spin–orbit coupling."], "values": {"mean_charges_e": {"Sr": 1.29, "Cu": -0.97, "Au": -1.6}, "mean_basin_volumes_Å3": {"Sr": 22.5, "Cu": 31.1, "Au": 39.3}}, "structure": {"cell": {"a": 6.161, "b": 4.526, "c": 8.79, "beta": 109.68}, "sites": [["Sr", "2e", 0.2097, 0.25, 0.4295], ["Sr", "2e", 0.7117, 0.25, 0.9299], ["Cu", "2e", 0.6601, 0.25, 0.28], ["Au", "2e", 0.155, 0.25, 0.7812]], "relaxed_in": "r²SCAN", "starting_structure": "a calculated one from the Alexandria database"}, "ground_state": {"method": "r²SCAN", "program": "our DFT code", "energy_above_hull_meV_per_atom": 20, "magnetic_order": "none"}, "run_times": {"this_property": ["Our DFT code, r²SCAN single point with Bader charges (8 atoms, 378 k-points): 12 s on 16 vCPUs (AMD EPYC)."]}}